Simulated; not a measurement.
{"formula": "Ga7Al3", "space_group": "C2/m", "property": "orbital make-up of the electronic states", "method": {"name": "r²SCAN, with Löwdin's projections of the states", "program": "our DFT code", "known_error": "In our tests on 61 crystals, our DFT code and VASP agreed within 0.05 eV on a centre and 1 point on a share nine times in ten, but another choice of orbitals often changes a share by 10 to 60% of itself, and typically moves a centre by 0.1 eV, or by 0.3 for an early metal's d and 0.7 for a metal's p."}, "notes": ["Our DFT code projects the states on free atoms' orbitals, made orthogonal by Löwdin's method, and our own script averages over energy, so counts and shares are approximate.", "A shell's centre is the mean energy of the middle 80% of its filled states, over all its element's atoms, and its marks are the means around their 10% and 90% points. Its count includes its share of the bonds, so a formally empty shell has one too.", "Energies are from the Fermi level, and states are counted down to −17 eV. A shell may have gaps between its marks, so its centre is a mean and needn't be a level. Weight in a distant band can pull a mark far out, and the centre too.", "Densities of states are of both spins, and are converged to about 5%, except beside narrow peaks and in dips. Those at the Fermi level are averaged over about 0.1 eV, so beside a steep edge they take in its tail.", "The rest of the states lies in shells that aren't named, such as most elements' outer s, or in no orbital, as between the atoms."], "values": {"filled_shells": {"Ga 4s": {"electrons_per_atom": 1.2, "centre_eV": -5.42, "lower_mark_eV": -10.4, "upper_mark_eV": -1.0}, "Ga 4p": {"electrons_per_atom": 1.9, "centre_eV": -4.53, "lower_mark_eV": -9.5, "upper_mark_eV": -0.8}, "Al 3p": {"electrons_per_atom": 1.8, "centre_eV": -4.86, "lower_mark_eV": -9.9, "upper_mark_eV": -0.9}}, "states_at_the_fermi_level_per_eV_per_atom": 0.36, "mean_states_per_eV_per_atom_in_ranges_from_the_fermi_level": {"−1.5 to 0 eV": 0.35, "−0.3 to 0 eV": 0.35, "0 to 0.3 eV": 0.37, "0 to 1.5 eV": 0.38}, "shares_at_the_fermi_level_percent": {"Ga 4p": 46, "Ga 4s": 23, "Al 3p": 18, "the rest": 14}, "states_at_the_fermi_level_per_eV_per_atom_of_its_element": {"Ga 4s": 0.12, "Ga 4p": 0.24, "Al 3p": 0.22}}, "structure": {"cell": {"a": 14.982, "b": 4.082, "c": 5.836, "beta": 107.14}, "sites": [["Ga", "2a", 0, 0, 0], ["Ga", "4i", 0.2011, 0, 0.5992], ["Ga", "4i", 0.3969, 0, 0.2001], ["Ga", "4i", 0.4026, 0, 0.7001], ["Al", "2c", 0, 0, 0.5], ["Al", "4i", 0.1996, 0, 0.0973]], "relaxed_in": "r²SCAN", "starting_structure": "a calculated one from the Alexandria database"}, "ground_state": {"method": "r²SCAN", "program": "our DFT code", "energy_above_hull_meV_per_atom": 124, "magnetic_order": "none"}, "notes_on_the_results": {"notes": ["Within 1.5 eV of the Fermi level the density of states, per eV and atom and averaged over about 0.1 eV, is highest (0.40) at +1.40 eV. Within 1.5 eV of the Fermi level it is lowest (0.34) at −0.85 eV."]}, "run_times": {"this_property": ["Our DFT code, r²SCAN single point with density of states (10 atoms, 567 k-points, 3,468-point k-mesh for the density of states): 47 s on 16 vCPUs (AMD EPYC)."]}}